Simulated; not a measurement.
{"formula": "MgSnO3", "space_group": "R-3", "property": "point defect", "of": {"defect": "Mn on Sn's site"}, "method": {"name": "r²SCAN supercell at one k-point, searched from several starting structures in PBEsol, relaxed in VASP, given its energies by single points in our DFT code, corrected for its size, and set against HSE06's band edges", "program": "VASP 6.6.1 for the supercells' structures, with our DFT code for their energies, our DFT code for the band edges and the permittivity, and pydefect 0.10.1 for the correction", "known_error": "Twenty-nine levels of Ti to Cu, nearly all in tetrahedral semiconductors, were 0.2 eV from measured ones on average, but both in gaps of over 3.5 eV were 0.8 too high; formation energies were 0.5 eV off for Schottky and Frenkel pairs, nearly all in halides, and a like calculation of neutral oxygen vacancies was 0.8 eV off. All those tests but the oxygen vacancies' had VASP's energies for the supercells, and not our DFT code's. The cells weren't relaxed again in our DFT code, which would usually change the energies only slightly. A capture's relaxation and emission peak are more sensitive to that."}, "notes": ["Charges from +3 to −3 were calculated, in a supercell of 80 atoms whose images lie 10.5 Å apart. There, at one mean-value k-point, away from Γ, VASP relaxed 39 defect structures with PBEsol, and then, with r²SCAN, the best at each charge that the defect held. A relaxation stops, often at its first step in the second functional, once it is predicted to gain under 4 meV more in the first or 8 meV in the second, and that gain is counted. One that runs out of steps may have up to 50 meV left. The size correction (after Kumagai and Oba) uses a static permittivity of 9.7 to 10.4 by axis.", "Where Mn has a partly filled d or f shell, its levels are less sure, since r²SCAN misplaces such a shell.", "The remaining notes are on the crystal's structure and ground state.", "The gap in r²SCAN is typically 20 to 30% too narrow, by our tests."], "caution": "Some of these results are doubtful; see the notes after them.", "structure": {"cell": {"a": 5.265, "c": 14.102}, "sites": [["Mg", "6c", 0, 0, 0.1435], ["Sn", "6c", 0, 0, 0.3523], ["O", "18f", 0.0056, 0.3031, 0.2512]], "relaxed_in": "r²SCAN", "starting_structure": "a calculated one from the Materials Project"}, "values": {"host_band_gap_eV": 4.51, "stable_charges": [2, 1, 0, -1], "transition_levels": [{"charges": "+2/+1", "above_valence_band_eV": 0.4, "below_conduction_band_eV": 4.12}, {"charges": "+1/0", "above_valence_band_eV": 0.93, "below_conduction_band_eV": 3.58}, {"charges": "0/-1", "above_valence_band_eV": 3.85, "below_conduction_band_eV": 0.67}], "formation_energy_with_fermi_level_at_valence_band_top_eV": {"+3": -0.62, "+2": -0.8, "+1": -0.4, "0": 0.53, "-1": 4.38, "-2": 8.98}, "formation_energy_with_fermi_level_in_mid_gap_eV": 0.53, "growth_for_these_energies": {"favours_the_defect": "most", "chemical_potentials_from_elements_at_0_K_eV": {"Mn": -4.23, "Sn": -3.41}, "in_equilibrium_with": ["the phases into which the crystal would decompose, in its place", "solid SnO₂ from the Materials Project", "solid Mg₂SnO₄ from Alexandria", "solid Mg₆MnO₈ from the Materials Project"]}, "unpaired_electrons": {"+2": 1, "+1": 2, "0": 3, "-1": 4}, "capture_of_a_carrier": {"charge_before": 1, "captures": "electron", "zero_phonon_line_eV": 3.58, "relaxation_energy_eV": 0.77, "mean_phonon_energy_meV": 68, "huang_rhys_factor": null, "classical_barrier_to_nonradiative_capture_eV": null, "emission_peak_if_radiative_eV": 2.81, "emission_width_at_300_K_eV": 0.58}}, "ground_state": {"method": "r²SCAN", "program": "our DFT code", "energy_above_hull_meV_per_atom": 9, "magnetic_order": "none"}, "notes_on_the_results": {"notes": ["Aligned by the mean electrostatic potential, HSE06's valence-band top lies 0.79 eV below r²SCAN's, and its conduction-band bottom 0.18 eV above r²SCAN's, whose gap is 3.54 eV with the supercell's settings. These values leave out spin–orbit coupling, which hardly changes the ground state's gap. Unless it is said below, a deep level stays put while those edges move, so its depth changes by that edge's shift.", "The formation energies and levels are from single points in our DFT code with r²SCAN, at the same k-point, on the structures that VASP relaxed: the perfect cell's and the defect's at charges of +3, +2, +1, 0, −1, −2 and −3. The elements' energies are our DFT code's too, as the chemical potentials are. The structures, the spins, the orbitals that decide which states count and the relaxation that follows a capture are VASP's. So are r²SCAN's own gap and band edges above, and the energy by which the perfect crystal traps a carrier, which therefore compares only roughly with the energies here.", "At a charge of +2, with one unpaired electron and 67% of the atoms' spin on one Mn, it has 6 O at 1.73 to 2.04 Å, where Sn had 6 O at 2.03 to 2.13 Å. At a charge of +1, with two unpaired electrons and 82% of the atoms' spin on one Mn, it has 6 O at 1.81 to 2.00 Å, where Sn had 6 O at 2.03 to 2.13 Å. At a charge of 0, with three unpaired electrons and 95% of the atoms' spin on one Mn, it has 6 O at 1.90 to 1.98 Å, where Sn had 6 O at 2.03 to 2.13 Å. At a charge of −1, with four unpaired electrons and 94% of the atoms' spin on one Mn, it has 6 O at 1.92 to 2.20 Å, where Sn had 6 O at 2.03 to 2.13 Å.", "These energies put the crystal 9 meV per atom above its competing phases of other formulas, which is within the functional's error, so it is taken as level with them, which narrows the chemical potentials' range or fixes them.", "At a charge of +1 the defect can capture an electron from the conduction-band bottom, which frees 3.58 eV. The atoms then move, by 1.3 amu^½ Å in mass-weighted distance, and give 0.77 eV to phonons, so the emission peaks at 2.81 eV. Of that relaxation, 0.35 eV is the correction for the cell's size, mostly for the ions' polarisation beyond it. The motion and its forces are only those within the cell. By the forces that set off that motion, the phonons' mean energy is 68 meV. That makes the band 0.54 eV wide at half its height in the cold, and 0.58 eV at 300 K. The classical barrier to capture and the Huang–Rhys factor are too sensitive to the small forces that were left on the initial structure to be given. Any error in HSE06's gap passes into these energies. Stiff modes rule the phonons' mean energy, so a Huang–Rhys factor made from it would be a lower bound. This isn't the light of a transition within Mn's own d or f shells, which wasn't calculated. In our tests in GaN, this method's emission peaks were 0.15 to 0.9 eV too low.", "With the Fermi level at the valence-band top, the formation energy is 17.94 eV at a charge of −3. By these runs that charge is never stable, and in a larger cell the defect may not keep it.", "O₂ is taken as no richer than at 1000 K and 1 bar, and all else is at 0 K. With the Fermi level less than 0.40 eV above the valence-band top, or less than 0.14 eV below the conduction-band bottom, its energy is below zero, so it would form until it had pushed the Fermi level back.", "At a charge of +3, where it isn't stable, the last carriers may be the band's own, which only so small a cell holds near the defect. The level (+2/+1) lies inside r²SCAN's own valence band, and would leave the gap if it moved with that edge to HSE06's. By this method, the last hole at a charge of +2 is bound hardly more deeply, if at all, than one that traps itself in the perfect crystal, which gains 0.67 eV with its self-interaction avoided. So it may belong or pass to the host, and that charge may not be stable. Only the nearest neighbours are listed, so longer bonds may be left out. HSE06 often makes so wide a gap too narrow, by a few tenths of an eV or, in the widest, by over 2 eV, so levels may lie further from one edge or both than is given, and one just inside the true gap may be missed. The edges' error also passes into the formation energies of charged states, and of those with a shallow or localised carrier."]}, "run_times": {"this_property": ["Our DFT code, r²SCAN single point, 9 runs: from 7 s (10 atoms, 98 k-points) to 70 s (80 atoms, 1 k-point, spin-polarised, charged cell) on 4 vCPUs (Intel Xeon), summing to 7.3 min.", "Our DFT code, HSE06 single point with band energies (10 atoms, 4×4×4 k-mesh, bands at 2 k-points): 11 s on 16 vCPUs (AMD EPYC).", "Our DFT code, r²SCAN single point with band energies (10 atoms, 196 k-points, bands at 4 k-points): 7 s on 4 vCPUs (Intel Xeon Platinum 8488C).", "Our DFT code, r²SCAN DFPT Γ-point phonons, permittivity and Born charges with their ground state (10 atoms, 98 k-points, further k-points of its own for the field's response): 9 s on 16 vCPUs (AMD EPYC).", "pydefect, finite-size charge corrections, 42 runs: 1 to 3 s each on 4 vCPUs (AMD EPYC), summing to 91 s.", "Its runs, timed or not, include those on the perfect crystal, and any on an element, but not those behind its hull of competing phases."]}}